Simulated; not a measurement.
{"formula": "Mg14NiVO16", "space_group": "P4/mmm", "property": "altermagnetism and spin splitting", "method": {"name": "r²SCAN+U (U = 2.4 eV on Ni and 1 eV on V)", "program": "dft", "known_error": "Its classing of a given order agreed with a second analysis for all 137 antiferromagnets in our tests, so it is as sure as the calculated order and structure."}, "notes": ["These values belong to the calculated collinear order, which may well not be the real one, and another order would have others.", "In the calculated order, spins are opposed in all of the Ni–Ni pairs at 4.21 Å and in all of the V–V pairs at 4.21 Å. The real crystal's pattern can be another.", "The remaining notes are on the crystal's structure and ground state.", "In our tests on oxides, the gap in r²SCAN with a U missed measured ones by 0.5 eV on average, and was about as often too wide as too narrow.", "r²SCAN+U can choose the wrong magnetic order, or give one to a crystal that really has none."], "caution": "The crystal's structure or ground state is in some doubt; see the notes after the results.", "structure": {"cell": {"a": 8.422, "c": 4.214}, "sites": [["Mg", "2e", 0, 0.5, 0.5], ["Mg", "4k", 0.2489, 0.2489, 0.5], ["Mg", "4l", 0.2489, 0, 0], ["Mg", "4n", 0.2489, 0.5, 0], ["Ni", "1b", 0, 0, 0.5], ["V", "1d", 0.5, 0.5, 0.5], ["O", "1a", 0, 0, 0], ["O", "1c", 0.5, 0.5, 0], ["O", "2f", 0, 0.5, 0], ["O", "4j", 0.2499, 0.2499, 0], ["O", "4m", 0.2503, 0, 0.5], ["O", "4o", 0.245, 0.5, 0.5]], "relaxed_in": "r²SCAN+U (U = 2.4 eV on Ni and 1 eV on V)", "starting_structure": "a calculated one from the Materials Project"}, "values": {"is_altermagnet": false, "largest_spin_moment_within_a_sphere_μB": 2.19}, "ground_state": {"method": "r²SCAN+U", "program": "dft", "energy_above_hull_meV_per_atom": 32, "magnetic_order": "antiferromagnetic"}, "notes_on_the_results": {"notes": ["It isn't an altermagnet, since a translation takes one spin's atoms to the other's, which makes the two spins' bands the same at every k-point. None of the orders that were searched is one.", "The remaining notes are on the crystal's structure and ground state.", "The lowest calculated mixture of competing phases rests on the fitted energy of Ni, with which that metal's compounds are usually off by 0.1 eV for each of its atoms, and seldom by over 0.3. Alloys and other metal-rich compounds of Ni are left out in r²SCAN+U, and one of them might lower the mixture."]}}